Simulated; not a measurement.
{"formula": "Li2SeO4·H2O", "space_group": "P2_1", "property": "surface energy and band edges", "of": {"face": "(0 0 1)", "termination": "H, with O at 0.30 Å beneath it as cut"}, "method": {"name": "r²SCAN on a slab, with HSE06 for the band edges that are marked so", "program": "dft", "known_error": "In our tests on ten faces, ionisation energies were on average 0.4 eV off in HSE06 and 0.8 in r²SCAN, and up to 1.1 and 1.7 too low (MgO), and seven faces' affinities 0.3 and 0.4 eV off on average, and up to 0.9 and 1.2; the surface energy is untested."}, "notes": ["The band edges are the crystal's own, and leave out the face's states in the gap.", "The slab is bare and stoichiometric. A learned potential (PET-OMat) chose its cut and starting positions, from which r²SCAN relaxed it, with its middle held. A reconstruction may have been missed.", "The remaining notes are on the crystal's structure and ground state.", "The gap in r²SCAN is typically 20 to 30% too narrow, by our tests."], "caution": "Some of these results are doubtful; see the notes after them.", "values": {"surface_energy_J_per_m2": 0.3, "ionisation_energy_eV": 7.84, "electron_affinity_eV": 2.74, "ionisation_energy_hse06_eV": 8.77, "electron_affinity_hse06_eV": 2.33, "gap_at_face_eV": 4.94, "filled_surface_states_above_valence_top_eV": 0.17, "tensile_surface_stress_averaged_over_directions_N_per_m": 0.2, "outer_atoms_move_out_from_slab_middle_A": {"H": -1.22}}, "structure": {"cell": {"a": 5.588, "b": 4.98, "c": 8.411, "beta": 107.28}, "sites": [["Li", "2a", 0.0607, 0, 0.3975], ["Li", "2a", 0.1843, 0.5114, 0.003], ["H", "2a", 0.4574, 0.8762, 0.3215], ["H", "2a", 0.5086, 0.115, 0.4509], ["Se", "2a", 0.2175, 0.012, 0.7924], ["O", "2a", 0.0542, 0.1336, 0.6107], ["O", "2a", 0.109, 0.1399, 0.9379], ["O", "2a", 0.1795, 0.6835, 0.7894], ["O", "2a", 0.4085, 0.9549, 0.4133], ["O", "2a", 0.4884, 0.5957, 0.1738]], "relaxed_in": "r²SCAN", "starting_structure": "a measured one from the Crystallography Open Database", "slab": {"atoms": 60, "thickness_A": 24.1, "surface_cell": {"a": 4.98, "b": 5.59, "gamma": 90.0}}}, "ground_state": {"method": "r²SCAN", "program": "dft", "energy_above_hull_meV_per_atom": 2, "magnetic_order": "none"}, "notes_on_the_results": {"notes": ["Relaxing moves H atoms by up to 1.3 Å, so the values are of a face that has rearranged, and may no longer end as it was cut.", "The cut breaks 7.2 Li–O (1.92 Å) bonds per nm², besides 7.2 H···O (2.02 Å) hydrogen bonds, for the two new faces together."]}, "run_times": {"this_property": ["The learned potential PET-OMat, first guess at the structure, which DFT may not use (20 atoms): 15 s on 4 vCPUs (Intel Xeon).", "The learned potential PET-OMat, screening and relaxations of candidate slabs, 3 runs (at most 128 atoms): from 3.9 min (1 face) to 20 min (13 faces) on 16 vCPUs (AMD EPYC), summing to 28 min.", "r²SCAN relaxation in a fixed cell, 6 runs (cell with vacuum): from 14 s (40 atoms, 12 k-points, 6 steps) to 52 s (120 atoms, 4 k-points, 7 steps) on 16 vCPUs (AMD EPYC), summing to 2.7 min.", "r²SCAN single point, 7 runs (cell with vacuum): from 12 s (40 atoms, 15 k-points) to 56 s (120 atoms, 10 k-points) on 16 vCPUs (AMD EPYC), summing to 2.7 min.", "r²SCAN single point, 5 runs: from 12 s (20 atoms, 60 k-points) to 26 s (40 atoms, 9 k-points, cell with vacuum) on 4 vCPUs (AMD EPYC), summing to 89 s.", "r²SCAN single point with band energies, 3 runs (cell with vacuum): from 48 s (60 atoms, 20 k-points, bands at 28 k-points) to 1.9 min (120 atoms, 10 k-points, bands at 18 k-points) on 16 vCPUs (AMD EPYC), summing to 3.7 min.", "r²SCAN single point with band energies, 2 runs (20 atoms, bands at 1 k-point): 8 s (24 k-points) and 9 s (36 k-points) on 4 vCPUs (AMD EPYC).", "HSE06 single point with band energies (20 atoms, 24 k-points, bands at 2 k-points): 15 s on 16 vCPUs (AMD EPYC).", "HSE06 single point, 3 runs (cell with vacuum): from 29 s (40 atoms, 6 k-points) to 77 s (80 atoms, 3 k-points) on 16 vCPUs (AMD EPYC), summing to 2.3 min.", "Together these used 11 vCPU-hours.", "These runs were for 3 cuts of its faces together."]}}